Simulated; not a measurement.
{"formula": "Ca2ZrTaN4", "space_group": "P2/m", "property": "Bader charges", "method": {"name": "r²SCAN, with Bader's analysis of the density", "program": "our DFT code", "known_error": "In our tests on over 100 crystals, our DFT code's and VASP's mean charges of an element differed by 0.01 e in the median, and by about 0.3 e at most, in perchlorates, where our DFT code's match a calculation with all the electrons."}, "notes": ["A Bader charge is not an oxidation state: in a salt it's usually smaller, and in an alloy it also counts how the atoms share the space.", "Our own script averages the atoms' charges, and gives any maximum of the density on a bond between two like atoms of a non-metal or metalloid to those atoms.", "Electrons between the atoms, as in an electride, count as an atom's unless the density has a maximum there.", "The values leave out spin–orbit coupling."], "values": {"mean_charges_e": {"Ca": 1.39, "Zr": 2.24, "Ta": 2.39, "N": -1.85}, "mean_basin_volumes_Å3": {"Ca": 11.4, "Zr": 10.9, "Ta": 10.8, "N": 14.0}}, "structure": {"cell": {"a": 5.605, "b": 3.232, "c": 5.862, "beta": 108.49}, "sites": [["Ca", "1a", 0, 0, 0], ["Ca", "1e", 0.5, 0.5, 0], ["Zr", "1f", 0, 0.5, 0.5], ["Ta", "1g", 0.5, 0, 0.5], ["N", "2m", 0.2491, 0, 0.713], ["N", "2n", 0.2716, 0.5, 0.2877]], "relaxed_in": "r²SCAN", "starting_structure": "a calculated one from the Alexandria database"}, "ground_state": {"method": "r²SCAN", "program": "our DFT code", "energy_above_hull_meV_per_atom": 7, "magnetic_order": "none"}, "run_times": {"this_property": ["Our DFT code, r²SCAN single point with Bader charges (8 atoms, 896 k-points): 11 s on 16 vCPUs (AMD EPYC)."]}}